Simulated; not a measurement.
{"formula": "MgZn2", "space_group": "P6_3/mmc", "property": "Bader charges", "method": {"name": "r²SCAN, with Bader's analysis of the density", "program": "our DFT code", "known_error": "In our tests on over 100 crystals, our DFT code's and VASP's mean charges of an element differed by 0.01 e in the median, and by about 0.3 e at most, in perchlorates, where our DFT code's match a calculation with all the electrons."}, "notes": ["Sites are numbered by element in the order of the structure's list, and are given only where an element's atoms differ by 0.05 e or more.", "A Bader charge is not an oxidation state: in a salt it's usually smaller, and in an alloy it also counts how the atoms share the space.", "Our own script averages the atoms' charges, and gives any maximum of the density on a bond between two like atoms of a non-metal or metalloid to those atoms.", "Electrons between the atoms, as in an electride, count as an atom's unless the density has a maximum there."], "structure": {"cell": {"a": 5.131, "c": 8.426}, "sites": [["Mg", "4f", "1/3", "2/3", 0.0625], ["Zn", "2a", 0, 0, 0], ["Zn", "6h", 0.8306, 0.6612, 0.25]], "relaxed_in": "r²SCAN", "starting_structure": "a calculated one from the Materials Project"}, "values": {"mean_charges_e": {"Mg": 1.56, "Zn": -0.78}, "charges_of_unlike_sites_e": {"Zn1": -0.88, "Zn2": -0.75}, "mean_basin_volumes_Å3": {"Mg": 6.6, "Zn": 20.7}}, "ground_state": {"method": "r²SCAN", "program": "our DFT code", "energy_above_hull_meV_per_atom": 0, "magnetic_order": "none"}, "run_times": {"this_property": ["Our DFT code, r²SCAN single point with Bader charges (12 atoms, 600 k-points): 15 s on 4 vCPUs (AMD EPYC)."]}}